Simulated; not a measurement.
{"what": "The passage of one Mo atom through monolayer 1T-HfS₂ with one S vacancy in the upper face.", "series": ["Metals through monolayer 1T-HfS₂ with one S vacancy in the upper face (the metal changes)", "Mo through openings in monolayer 1T-HfS₂ (the opening changes)", "Mo through sheets with one chalcogen vacancy in the upper face (the sheet changes)"], "method": "Plane-wave PAW DFT in our DFT code, with a smooth cutoff about 450 eV, Gaussian smearing of 0.01 eV, a dipole correction and a search for lower electronic states at each minimum and top. Structures, and every value that names no other method, are from r²SCAN+rVV10 on Γ alone, at its own lattice constant. The values of HSE06+rVV10, rev-vdW-DF2, RPBE are single points at those structures, and not their own minima or saddles. HSE06's rVV10 has our DFT code's own fitted damping. RPBE has no dispersion. Each value under energies includes the change that r²SCAN+rVV10 gave on a Γ-centred 3×3 k-mesh. The periodic cell is neutral, with one guest, and the sheet free-standing, with no substrate, metal film or field. Energies are static, with no zero-point or thermal terms, and with collinear spin and no spin–orbit coupling.", "search": "The learned potential PET-MAD-S 1.6 proposed the structures: it dropped the atom on up to ten spots of each face (or of one, where they're alike) and put it at 16 random places in the sheet, all within 2.7 Å of the defect's middle, and relaxed 15 ways through, of which 2 had their minima relaxed in DFT. The minima and tops given here were then relaxed in r²SCAN+rVV10, with every atom free and the cell fixed, the tops by a climbing elastic band. The atom was also dropped into the widest channel in r²SCAN+rVV10 itself. The path is the lowest over all those hops, which may be joined through copies by symmetry. Hops that looked far lower than the highest weren't climbed. No path was tried on which the atom stays behind in place of one of the sheet's, so a lower route may exist.", "lab_check": "The barriers are unchecked, as we found no measured one for a metal's passage through a known opening. Against related measurements, mostly on supported sheets or bulk crystals, r²SCAN+rVV10 missed two of our marks. Taking a top under the free atom's energy plus 0.3 eV as passable, it gave 4 of 5 reported outcomes (3 of them inferred with DFT's help), but not the only one that was blocked, Au at bilayer silica. For K on graphene it gave a binding 46% (0.46 eV) stronger, and a height just over 7% lower, than those on graphite, against marks of 25% and 7%. It met our marks on 6 bond lengths in graphene's holes (1.2% off on average; 4 are EXAFS fits of N-doped carbon powders) and on adatoms' sites and magnetism (5 of 6 right, but not Co's site).", "known_errors": "The search can miss a lower path or minimum. A second one, with other random starts and twice the effort, moved 5 of 58 random cases' barriers by over 0.1 eV: one down by 0.4 eV (53%), and four up by 8 to 14%. Another learned potential led DFT to a barrier over 0.1 eV lower in 2 of 27 (by 4 to 5%), and to such a deeper minimum in 1 of 28 (by 7% of its binding). Cells about twice as large moved 10 barriers by 0.05 eV on average (1.5% of their mean, but 45% of the smallest), and their binding energies by up to 7%, though the cases that depend most on the k-mesh weren't among them. In 4 cases VASP, on the same structures, differed by up to 0.02 eV in the barrier (at most 8%) and up to 0.13 eV in the binding energy (29% of that one).", "definitions": "A minimum counts if the guest has pulled none of the sheet's atoms from its place and lies within 3.5 Å of the defect's axis, or else only where no other was found. A landing is the lowest such one that an atom dropped from that side relaxed into, which can lie within the sheet, or at which the proposed paths stopped at over 1.9 Å from the middle on that side, if the way from there has the same top. A barrier is the path's top over that landing, so it leaves out the energy to get away again afterwards. The binding energy is the free atom's and the empty sheet's, less that of the deepest minimum that counts, which needn't lie on the path. A height is over the sheet's middle plane, as that lies about the atom. The solid metal is bcc Mo.", "empty_sheet": {"cell": "Hf16S31", "unstrained_lattice_constant_A": 3.633, "faces_are_alike": false, "widest_straight_channel_radius_to_the_nuclei_A": 2.03, "cell_moment_muB": {"r²SCAN+rVV10": 0.0, "HSE06+rVV10": 0.0, "rev-vdW-DF2": 0.0, "RPBE": 0.0}, "highest_filled_and_lowest_empty_level_from_the_upper_vacuum_eV": {"r²SCAN+rVV10": [-5.13, -4.97], "HSE06+rVV10": [-5.17, -4.81]}, "about": "This is the lowest form that was found from starts near the plain cut. One whose atoms have hopped to other sites could be lower.", "largest_move_as_the_opening_relaxed_A": 0.41}, "free_atom_moment_muB": {"r²SCAN+rVV10": 6.0, "HSE06+rVV10": 6.0, "rev-vdW-DF2": 6.0, "RPBE": 6.0}, "outcome": "In r²SCAN+rVV10 the cell's moment is 0 μB at the upper landing and 2 at the top, so the barrier assumes that the spin changes freely on the way.", "energies": {"barrier_from_above_eV": {"r²SCAN+rVV10": 2.54, "HSE06+rVV10": 2.71, "rev-vdW-DF2": 2.15, "RPBE": 2.28}, "barrier_from_below_eV": {"r²SCAN+rVV10": 2.9, "HSE06+rVV10": 3.18, "rev-vdW-DF2": 2.41, "RPBE": 2.5}, "binding_energy_eV": {"r²SCAN+rVV10": 3.69, "HSE06+rVV10": 3.89, "rev-vdW-DF2": 4.34, "RPBE": 3.35}, "top_over_the_free_atom_eV": {"r²SCAN+rVV10": -0.79, "HSE06+rVV10": -0.71, "rev-vdW-DF2": -1.93, "RPBE": -0.85}, "deepest_minimum_over_the_solid_metal_eV": {"r²SCAN+rVV10": 2.3}, "top_over_the_solid_metal_eV": {"r²SCAN+rVV10": 5.2}, "deepest_minimum_over_an_adatom_on_the_perfect_sheet_eV": {"r²SCAN+rVV10": -0.63, "HSE06+rVV10": -0.83, "rev-vdW-DF2": -0.19, "RPBE": -0.26}, "top_over_an_adatom_on_the_perfect_sheet_eV": {"r²SCAN+rVV10": 2.27, "HSE06+rVV10": 2.35, "rev-vdW-DF2": 2.22, "RPBE": 2.25}}, "agreement": {"barrier_from_above": "The 4 functionals span 0.56 eV (22% of r²SCAN+rVV10's value), and agree on the sign.", "binding_energy": "The 4 functionals span 0.99 eV (27% of r²SCAN+rVV10's value), and agree on the sign.", "top_over_the_free_atom": "The 4 functionals span 1.22 eV (154% of r²SCAN+rVV10's value), and agree on the sign."}, "rates": {"about": "log₁₀ of the passages a second of an atom at the upper landing, by Arrhenius's law with an assumed, and not calculated, attempt frequency of 10¹³ per second. It leaves out getting away on the far side, and the atom's leaving by easier ways.", "at_100_C": {"r²SCAN+rVV10": -21.3, "HSE06+rVV10": -23.6, "rev-vdW-DF2": -16.0, "RPBE": -17.8, "spread_in_decades": 7.6}, "at_400_C": {"r²SCAN+rVV10": -6.0, "HSE06+rVV10": -7.3, "rev-vdW-DF2": -3.1, "RPBE": -4.1, "spread_in_decades": 4.2}}, "landing_from_above": {"height_A": 2.05, "nearest_neighbours_A": {"S": [2.36, 2.36], "Hf": [2.77, 2.77, 3.06]}, "guest_hirshfeld_moment_muB": 0.0, "guest_bader_charge_e": 0.1, "largest_move_of_a_sheet_atom_A": 0.48, "cell_moment_muB": {"r²SCAN+rVV10": 0.0, "HSE06+rVV10": 0.0, "rev-vdW-DF2": 0.0, "RPBE": 0.0}, "highest_filled_and_lowest_empty_level_from_the_upper_vacuum_eV": {"r²SCAN+rVV10": [-5.49, -4.66], "HSE06+rVV10": [-5.74, -4.51]}}, "landing_from_below": {"height_A": -1.9, "nearest_neighbours_A": {"S": [2.33, 2.33, 2.33], "Hf": [2.85, 2.85, 2.85]}, "guest_hirshfeld_moment_muB": 1.46, "guest_bader_charge_e": 0.3, "largest_move_of_a_sheet_atom_A": 0.32, "cell_moment_muB": {"r²SCAN+rVV10": 2.0, "HSE06+rVV10": 2.0, "rev-vdW-DF2": 2.0, "RPBE": 2.0}, "highest_filled_and_lowest_empty_level_from_the_upper_vacuum_eV": {"r²SCAN+rVV10": [-5.37, -5.11], "HSE06+rVV10": [-5.67, -4.97]}}, "top_of_the_path": {"height_A": -0.8, "nearest_neighbours_A": {"S": [2.24, 2.46, 2.69], "Hf": [2.61, 2.67, 2.97]}, "guest_hirshfeld_moment_muB": 0.29, "guest_bader_charge_e": 0.34, "sheet_bonds_opened": ["Hf–S from 2.51 to 4.05 Å", "Hf–S from 2.51 to 3.76 Å"], "largest_move_of_a_sheet_atom_A": 1.42, "cell_moment_muB": {"r²SCAN+rVV10": 2.0, "HSE06+rVV10": 2.0, "rev-vdW-DF2": 2.0, "RPBE": 2.0}, "about_the_moments": "On the finer k-mesh r²SCAN+rVV10 gives the cell 1.33 μB, so these moments, and the splitting of any levels, come partly from the coarser one.", "highest_filled_and_lowest_empty_level_from_the_upper_vacuum_eV": {"r²SCAN+rVV10": [-5.08, -4.94], "HSE06+rVV10": [-5.14, -4.81]}, "energy_of_bending_the_sheet_alone_eV": 4.5}, "path": {"about": "From above to below, in r²SCAN+rVV10, without the finer mesh. Energies count from the landing from above, and the images' include the smearing's entropy.", "steps": [{"minimum_eV": 0.0, "height_A": 2.05, "nearest_neighbours_A": {"S": [2.36, 2.36], "Hf": [2.77, 2.77, 3.06]}}, {"hop": "climbed", "top_eV": 1.47, "images_height_A": [2.05, 1.92, 1.44, 1.27, 1.25, 1.11, 0.88, 0.81, 0.82], "images_eV": [0.0, 0.32, 0.7, 0.48, 0.64, 1.25, 1.47, 1.44, 1.41], "images_cell_moment_muB": [0, 0, 0, 0, 0, 0, 0, 0, 0], "its_dips_relaxed": [{"minimum_eV": 0.31, "height_A": 1.28, "nearest_neighbours_A": {"S": [2.46, 2.46, 2.52], "Hf": [2.7, 2.7, 2.96]}}]}, {"minimum_eV": 1.41, "height_A": 0.82, "nearest_neighbours_A": {"Hf": [2.51, 2.61, 2.61], "S": [2.57, 2.57]}}, {"hop": "climbed", "top_eV": 2.4, "images_height_A": [0.82, 0.8, 0.46, -0.4, -0.8, -1.35, -1.43, -1.62, -1.9], "images_eV": [1.41, 1.51, 1.81, 2.26, 2.4, 0.93, 0.25, 0.24, -0.29], "images_cell_moment_muB": [0.0, 0.0, 2.0, 2.0, 2.0, 0.0, 0.0, 0.0, 2.0]}, {"minimum_eV": -0.29, "height_A": -1.9, "nearest_neighbours_A": {"S": [2.33, 2.33, 2.33], "Hf": [2.85, 2.85, 2.85]}}], "crosses_this_far_from_the_axis_A": 1.1, "higher_paths_tops_eV": [2.48]}, "structures": {"about": "Cartesian positions in Å, from r²SCAN+rVV10, of the guest and of 24 of the sheet's atoms about its way.", "cell": [[14.533, 0.0, 0.0], [-7.267, 12.586, 0.0], [0.0, 0.0, 17.0]], "empty": ["Hf -2.09 1.21 -0.27", "S -1.76 -1.01 -1.39", "Hf -3.67 4.26 0.06", "S -1.82 3.06 1.38", "S -3.79 2.19 -1.58", "Hf 0.00 -2.41 -0.27", "S 1.74 -3.10 1.38", "S 0.00 -4.37 -1.58", "Hf 2.09 1.21 -0.27", "S 3.56 0.04 1.38", "S 1.76 -1.01 -1.39", "Hf 0.00 4.20 0.01", "S 1.82 3.06 1.38", "S 0.00 2.03 -1.39", "S -1.83 5.25 -1.41", "Hf 3.64 -2.10 0.01", "Hf 5.52 1.04 0.06", "Hf 3.67 4.26 0.06", "S 3.79 2.19 -1.58", "S 1.83 5.25 -1.41", "Hf -5.52 1.04 0.06", "S -3.56 0.04 1.38", "Hf -3.64 -2.10 0.01", "S -1.74 -3.10 1.38"], "landing_from_above": ["Mo 0.00 1.63 1.81", "Hf -1.69 1.12 -0.32", "S -1.80 -1.10 -1.51", "Hf -3.60 4.17 -0.03", "S -1.84 3.05 1.41", "S -3.72 2.16 -1.51", "Hf 0.00 -2.24 -0.18", "S 1.74 -3.07 1.43", "S 0.00 -4.29 -1.43", "Hf 1.69 1.12 -0.32", "S 3.43 0.07 1.35", "S 1.80 -1.10 -1.51", "Hf 0.00 4.10 0.01", "S 1.84 3.05 1.41", "S 0.00 2.25 -1.82", "S -1.82 5.28 -1.41", "Hf 3.62 -2.07 0.01", "Hf 5.41 1.07 0.05", "Hf 3.60 4.17 -0.03", "S 3.72 2.16 -1.51", "S 1.82 5.28 -1.41", "Hf -5.41 1.07 0.05", "S -3.43 0.07 1.35", "Hf -3.62 -2.07 0.01", "S -1.74 -3.07 1.43"], "landing_from_below": ["Mo 0.00 0.00 -2.05", "Hf -1.93 1.12 -0.28", "S -1.98 -1.14 -1.59", "Hf -3.62 4.22 0.05", "S -1.81 3.03 1.38", "S -3.74 2.16 -1.53", "Hf 0.00 -2.23 -0.28", "S 1.72 -3.08 1.39", "S 0.00 -4.31 -1.53", "Hf 1.93 1.12 -0.28", "S 3.52 0.05 1.38", "S 1.98 -1.14 -1.59", "Hf 0.00 4.16 0.00", "S 1.81 3.02 1.38", "S 0.00 2.29 -1.59", "S -1.84 5.29 -1.38", "Hf 3.60 -2.08 0.00", "Hf 5.47 1.02 0.05", "Hf 3.62 4.22 0.05", "S 3.74 2.16 -1.53", "S 1.84 5.29 -1.38", "Hf -5.47 1.03 0.06", "S -3.52 0.05 1.39", "Hf -3.60 -2.08 0.00", "S -1.72 -3.08 1.39"], "top_of_the_path": ["Mo -0.06 1.17 -1.06", "Hf -2.13 1.34 0.51", "S -1.65 -0.71 -1.06", "Hf -3.73 4.27 0.23", "S -1.79 3.46 1.59", "S -3.69 2.14 -1.17", "Hf 0.06 -2.34 -0.18", "S 1.79 -3.05 1.43", "S -0.04 -4.33 -1.46", "Hf 2.55 0.83 -0.64", "S 3.64 -0.05 1.32", "S 1.82 -1.26 -1.64", "Hf -0.20 4.08 -0.50", "S 1.44 2.55 0.68", "S 0.01 2.80 -2.59", "S -2.15 5.29 -1.49", "Hf 3.74 -2.24 -0.01", "Hf 5.66 1.01 0.07", "Hf 3.60 4.14 -0.22", "S 4.12 2.22 -1.79", "S 1.85 5.31 -1.58", "Hf -5.48 1.07 0.32", "S -3.73 -0.09 1.80", "Hf -3.64 -2.06 0.19", "S -1.70 -3.10 1.47"]}, "run_times": ["relaxation with r²SCAN+rVV10 in our DFT code (3 atoms): 8 s on 8 vCPUs (AMD EPYC).", "starting structures, relaxed by the learned potential PET-MAD-S 1.6 (47 atoms): 39 s on 4 vCPUs (AMD EPYC).", "r²SCAN+rVV10 relaxations in our DFT code, with searches for lower electronic states, 23 runs (47 to 48 atoms): 51 to 676 s each on 16 vCPUs (AMD EPYC, Intel Xeon).", "a search for resting places and paths, by the learned potential PET-MAD-S 1.6 (48 atoms): 666 s on 8 vCPUs (AMD EPYC).", "r²SCAN+rVV10 climbing elastic band in our DFT code, with a search for lower electronic states at its top, 3 runs (48 atoms): 531 to 1,961 s each on 16 vCPUs (AMD EPYC, Intel Xeon).", "single points in our DFT code, with searches for lower electronic states, by r²SCAN+rVV10, rev-vdW-DF2, RPBE, 5 runs (1 to 48 atoms): 29 to 766 s each on 16 vCPUs (AMD EPYC, Intel Xeon).", "HSE06+rVV10 single point in our DFT code, started from r²SCAN+rVV10's, with searches for lower electronic states, 5 runs (1 to 48 atoms): 16 to 55 s each on one H200.", "single points in our DFT code, with searches for lower electronic states, by r²SCAN+rVV10 (47 atoms): 168 s on 16 vCPUs (AMD EPYC).", "r²SCAN+rVV10 relaxation of the solid metal in our DFT code (1 atoms): 9 s on 8 vCPUs (AMD EPYC)."]}